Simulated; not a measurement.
{"formula": "YFe2O4", "space_group": "R-3m", "property": "magnetic ground state among collinear orders", "method": {"name": "r²SCAN", "program": "dft", "known_error": "On oxides and halides that come out as metals without a U in our tests, it told rightly whether a magnet has a net moment or is an antiferromagnet in 25 of 44, and gave moments to 32 of 38 that have no magnetic order. Its competing phases and elements may have used one too. Put on one zero, their energies agreed within 0.13 meV per atom in nine of ten, but about one magnetic run in fifty ended in another state."}, "notes": ["The moments are spins alone, and a site's is that within a sphere whose radius is about 0.4 of its atom's shortest bond.", "A label such as O1 counts that element's sites, in the structure's order.", "Plain r²SCAN's moments in the antiferromagnetic metals that we tested were about right where the measured ones are large, but 1 to 2 μB too high where those are about 2 μB or less. Plain r²SCAN also gives moments, small or large, to many metals that have no magnetic order.", "Without a U, r²SCAN can turn an insulating oxide or halide with moments into a metal.", "r²SCAN puts the magnetic metals Cr, Fe and Co too low in energy beside many of their compounds, so this crystal's energy above the hull may be too high."], "caution": "Some of these results are doubtful; see the notes after them.", "structure": {"cell": {"a": 3.483, "c": 24.701}, "sites": [["Y", "3a", 0, 0, 0], ["Fe", "6c", 0, 0, 0.2119], ["O", "6c", 0, 0, 0.1272], ["O", "6c", 0, 0, 0.2909]], "relaxed_in": "r²SCAN", "starting_structure": "a calculated one from the Materials Project"}, "values": {"magnetic_order": "antiferromagnetic", "kind_of_order_is_decided_in_this_method": false, "net_moment_μB_per_formula_unit": 0.0, "site_moments_μB": {"Fe": [3.55, -3.55], "O1": [0.16, -0.16], "O2": [0.09, -0.09]}, "list_of_orders": [{"order": "spins opposed in 1/3 of the Fe–Fe pairs at 3.02 Å, 2/3 at 4.62 Å and 2/3 at 6.31 Å", "energy_meV_per_magnetic_atom": -50}, {"order": "spins opposed in 1/3 of the Fe–Fe pairs at 3.02 Å, 2/3 at 4.62 Å and 1/3 at 6.31 Å", "energy_meV_per_magnetic_atom": -50}, {"order": "the ground state's order (spins opposed in 1/3 of the Fe–Fe pairs at 3.02 Å, all at 4.62 Å and 1/3 at 6.31 Å)", "energy_meV_per_magnetic_atom": -47}, {"order": "spins opposed in 1/3 of the Fe–Fe pairs at 3.02 Å, all at 4.62 Å and 2/3 at 6.31 Å", "energy_meV_per_magnetic_atom": -47}, {"order": "parallel spins", "energy_meV_per_magnetic_atom": 0}, {"order": "spins opposed in all of the Fe–Fe pairs at 3.02 Å, all at 4.62 Å and none at 6.31 Å", "energy_meV_per_magnetic_atom": 65}]}, "ground_state": {"method": "r²SCAN", "program": "dft", "energy_above_hull_meV_per_atom": 65}, "notes_on_the_results": {"notes": ["By their coarse meshes of k-points, the list's energies can be several meV off.", "The magnetic order is undecided, since the states that were compared may fill their orbitals differently. The values are for the one that ends lowest. Spins are opposed in 1/3 of the Fe–Fe pairs at 3.01 Å and in 2/3 at 3.48 Å. The spins form alternating (012) layers, 2.9 Å apart.", "This is the lowest state found from 11 collinear starts. The list's distances and energies, per Fe, are from rougher runs with fewer k-points, on the structure relaxed from parallel spins. With the two compared states relaxed and with the full k-points, this state lies 63 meV per Fe below parallel spins. The order that is lowest in the list ends 0.9 meV per Fe above this one. The list leaves out further states, from −12.3 up.", "This order drops a symmetry axis through the Fe ions, whose partly filled d level can then take a filling of its orbitals that parallel spins may have missed. So its difference from parallel spins may not be a coupling of the spins, and the order is in doubt.", "In its magnetic order, a distortion strains the crystal by up to 0.9% and shifts atoms by up to 0.07 Å, which is averaged out in the structure that is given."]}}